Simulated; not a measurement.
{"formula": "Ir2Ga9", "space_group": "P2_1/c", "property": "plasma frequency and Fermi velocity", "method": {"name": "r²SCAN", "program": "The DFT code and BoltzTraP2 26.3.1", "known_error": "In our tests on 28 metals, its plasma frequencies missed the measured ones by 13% in the median and were mostly too high, most of all in the magnets Fe and FeSn, at 1.7 and 2.6 times the measured."}, "notes": ["BoltzTraP2 interpolated the bands from 1216 irreducible k-points. The sums over the Fermi surface are at 300 K, without spin–orbit coupling. The plasma frequency is Drude's, unscreened. All electrons are taken to have one mean free path λ, which isn't calculated. Correlations that make electrons heavier are left out."], "structure": {"cell": {"a": 6.424, "b": 6.394, "c": 8.815, "beta": 93.1}, "sites": [["Ir", "4e", 0.2609, 0.1296, 0.8319], ["Ga", "2a", 0, 0, 0], ["Ga", "4e", 0.102, 0.7104, 0.2197], ["Ga", "4e", 0.2187, 0.1025, 0.5425], ["Ga", "4e", 0.39, 0.6939, 0.4976], ["Ga", "4e", 0.3953, 0.0037, 0.2724]], "relaxed_in": "r²SCAN", "starting_structure": "a calculated one from the Materials Project"}, "values": {"plasma_frequency_eV": 3.0, "rms_fermi_velocity_1e5_m_per_s": 5.1, "resistivity_times_mean_free_path_1e-16_ohm_m2": 30.5, "lowest_plasma_frequency_eV": 2.28, "highest_plasma_frequency_eV": 3.62, "resistivity_times_mean_free_path_along_best_axis_1e-16_ohm_m2": 23.0, "resistivity_times_mean_free_path_along_worst_axis_1e-16_ohm_m2": 47.0}, "ground_state": {"method": "r²SCAN", "program": "dft", "energy_above_hull_meV_per_atom": 1, "magnetic_order": "none"}, "notes_on_the_results": {"notes": ["The plasma frequency is 3.62 eV at 14° from the normal to the bc plane, 2.94 at 14° from c and 2.28 along b, with a root mean square of 3.00. On their own k-mesh, these sums have 0.22 states per eV and atom at the Fermi level.", "The resistivity times λ is 23.0 × 10⁻¹⁶ Ω m² at 16° from the normal to the bc plane, 29.8 at 16° from c and 47.0 along b, with a harmonic mean of 30.5."]}, "run_times": {"this_property": ["r²SCAN single point with band energies, 7 runs (22 atoms, 120 k-points): from 36 s (bands at 63 k-points) to 2.8 min (bands at 1,216 k-points) on 16 vCPUs, summing to 8.9 min.", "BoltzTraP2, band interpolation and Boltzmann transport, 4 runs (22 atoms, 6 bands): from 4 s (445 irreducible k-points) to 13 s (1,216 irreducible k-points) on 4 vCPUs (AMD EPYC), summing to 28 s.", "Together these used 2.4 vCPU-hours."]}}